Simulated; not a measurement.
{"formula": "BeCN2", "space_group": "I-4m2", "property": "point defect", "of": {"defect": "Cu on Be's site"}, "method": {"name": "HSE06 supercell at one k-point, with the atoms held where r²SCAN left them after a search in PBEsol, and corrected for its size", "program": "VASP 6.6.1, with our DFT code for the band gap and the permittivities, and pydefect 0.10.1 for the correction"}, "notes": ["Charges from +1 to −3 were calculated, in a supercell of 80 atoms whose images lie 9.5 Å apart. There, at one mean-value k-point, away from Γ, VASP relaxed 15 defect structures with PBEsol, and then, with r²SCAN, the best at each charge that the defect held. A relaxation stops, often at its first step in the second functional, once it is predicted to gain under 4 meV more in the first or 8 meV in the second, and that gain is counted. One that runs out of steps may have up to 50 meV left. The size correction (after Kumagai and Oba) uses a static permittivity of 4.4 to 10.4 by axis.", "Where Cu has a partly filled d or f shell, its levels are less sure, since its structures and spins come from semilocal functionals, and a hybrid too can misplace such a shell.", "Only the nearest neighbours are listed, so longer bonds may be left out.", "The remaining notes are on the crystal's structure and ground state.", "The gap in r²SCAN is typically 20 to 30% too narrow, by our tests."], "caution": "Some of these results are doubtful; see the notes after them.", "structure": {"cell": {"a": 2.97, "c": 8.571}, "sites": [["Be", "2a", 0, 0, 0], ["C", "2c", 0, 0.5, 0.25], ["N", "4f", 0, 0.5, 0.1076]], "relaxed_in": "r²SCAN", "starting_structure": "a calculated one from the Alexandria database"}, "values": {"host_band_gap_eV": 5.01, "stable_charges": [0, -1], "transition_levels": [{"charges": "0/-1", "above_valence_band_eV": 1.6, "below_conduction_band_eV": 3.41}]}, "ground_state": {"method": "r²SCAN", "program": "our DFT code", "energy_above_hull_meV_per_atom": 57, "magnetic_order": "none"}, "notes_on_the_results": {"notes": ["VASP then ran HSE06 on three of the defect's structures and on the perfect cell, with the atoms held. Those are the states that were stable in r²SCAN or might become so, with any other spin that lay lowest in PBEsol but that neither of the two could hold, and the hybrid hasn't tested any other charge. The valence-band top is the perfect cell's highest level, moved by r²SCAN's step from its k-point to the true top, and the gap of 5.0 eV is HSE06's by our DFT code.", "As the Fermi level rises through the gap, the defect's charge goes from 0 to −1. (0/−1) lies 1.60 eV above the valence-band top and 3.41 eV below the conduction-band bottom. No positive state was found to be stable in the gap (though the crossing (+1/0) lies only 0.15 eV inside the valence band).", "Counting from the valence-band top, the study from r²SCAN's energies, in the same gap, has (+1/0) at 0.35 eV; (0/−1) at 1.71 eV.", "At a charge of −1, it has 4 N at 2.04 Å, where Be had 4 N at 1.75 Å. At a charge of 0, with one unpaired electron and 62% of the atoms' spin on one Cu, it has 4 N at 1.98 Å, where Be had 4 N at 1.75 Å.", "HSE06 often makes so wide a gap too narrow, by a few tenths of an eV or, in the widest, by over 2 eV, so levels may lie further from one edge or both than is given, and one just inside the true gap may be missed.", "The remaining notes are on the crystal's structure and ground state.", "The crystal lies 57 meV per atom above another structure of this formula, one from our own calculations in space group Cmc2_1."], "on_the_method": {"known_error": "Only two deep acceptors' levels were checked, which were 0.06 and 0.13 eV deeper than measured."}}, "run_times": {"this_property": ["Our DFT code, r²SCAN single point (4 atoms, 243 k-points): 4 s on 4 vCPUs (AMD EPYC).", "Our DFT code, HSE06 single point with band energies (4 atoms, 147 k-points, bands at 4 k-points): 41 s on 16 vCPUs (AMD EPYC).", "Our DFT code, r²SCAN single point with band energies (4 atoms, 512 k-points, bands at 4 k-points): 4 s on 4 vCPUs (AMD EPYC).", "Our DFT code, r²SCAN DFPT Γ-point phonons, permittivity and Born charges with their ground state (4 atoms, 243 k-points, further k-points of its own for the field's response): 11 s on 4 vCPUs (AMD EPYC).", "pydefect, finite-size charge corrections, 17 runs: 2 to 8 s each on 4 vCPUs (AMD EPYC), summing to 1.7 min.", "Its runs, timed or not, include those on the perfect crystal, and the semilocal search for the defect's structures."]}}